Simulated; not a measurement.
{"what": "Modifying a surface, as before an etch: added S, on bare Ag(100)", "coverage": "24 S atoms in the cell, which is 18.1 per nm², or 3/2 for each (1×1) cell of the unreconstructed face", "series": "The coverage changes, through 1, 4, 8, 12, 16 and 24 in the cell.", "method": "Plane-wave PAW DFT in our DFT code, with a smooth cutoff centred on 570 eV, a Γ-centred 3×3 mesh, a dipole correction, and Gaussian smearing of 0.2 eV, extrapolated to zero. Slabs and gases were relaxed in r²SCAN+rVV10. RPBE and rev-vdW-DF2 are single points on the r²SCAN+rVV10 structures and lattice, and of those only rev-vdW-DF2 has dispersion. The cell keeps the untreated lattice, so a modified layer can be strained. Energies have no zero-point, thermal or spin–orbit terms, and none is a barrier. Each slab's energy had a search for lower electronic states, spin-polarised ones included. Each gas is the lowest of a few shapes, in each functional's own lowest spin, which needn't be the measured ground state.", "starting_surface": "Ag₈₀, over 132.9 Å². The slab was cut from the bulk crystal, with 5 atomic layers. The lowest 2 are held at the bulk's places.", "search": "Basin hopping with short anneals, on the learned potentials PET-MAD-XS and PET-MAD-S (1.6), which have no spin, tried 23,075 structures, with the added atoms on the surface, in its bonds and beneath it. From the lowest, 400 more were tried on another learned potential. The lowest structures on like materials and with other added elements were also tried here, first on a learned potential. The surface's own atoms could move, but none was added or lost. A structure didn't count if a molecule had come off, if two like added atoms had bonded, if one lay among the held atoms, or if it stood over 6 Å above the starting top. DFT calculated 20 of them and relaxed 12, with PET-MAD-S choosing the optimiser's steps. DFT ranked them without spin, apart from the few that had a search for lower states. The lowest in this cell needn't be the real surface's form, nor one that it can reach.", "known_errors": "This kind's check against measurements passed for structures, and missed for energies and levels. In r²SCAN+rVV10, 25 bond lengths of adatoms on metals, Si and Ge were off by a mean 1.3% (0.03 Å), and the commonest site was right in all 30 layers, though for I on Ni(100) the lowest structure was a rebuilt one, and not the measured overlayer. It overbound H, O, Cl and I on metals by a mean 12% of the bond to the free atom (0.41 eV in 14 cases, against a mark of 8%), and by 28% in the four with a halogen. On those 14, rev-vdW-DF2 erred by 12% and RPBE by 5%. They take the lowest calculated coverage, which can be below the measured one. In r²SCAN+rVV10, eight changes of a work function, ionisation energy or electron affinity were off by a mean 38% (0.51 eV, against a mark of 25%), and 11 of 12 measured signs were right. The largest error was 87% (2.6 eV), for O on diamond, where the search found a rebuilt layer that the real surface needn't have. Against nine measured enthalpies of reactions among main-group gases, the bare electronic energies were off by a mean 2% (0.16 eV) in r²SCAN+rVV10, 8% in RPBE, 5% in rev-vdW-DF2 and 2% in HSE06. Against four of tungsten's fluorides, which also lack spin–orbit coupling, r²SCAN+rVV10 overbound by a mean 7% (0.9 eV). Removal energies haven't been checked against measurements, and aren't etch rates. They can jump by several eV between coverages, with how well the hole heals. Of about 1,600 whose remaining atoms another calculation also reached, a fifth were over 10% lower with the rest in its lowest known form. RPBE's removal energies can be far below the others'. In one test each on Si, TiN and HfO₂, relaxing the slabs in RPBE at its own volume raised them by 1, 5 and 19% (up to 0.65 eV), which closed under a fifth of that difference. A second search, twice as hard and from another seed, ended over 0.05 eV a cell above or below the first in 3 of 78 plain overlayers, and in 33 of 76 rebuilt layers. Those 33 differed by a median 3% of the mean reaction energy (0.04 eV), and four by over 10%. On the same structures and one k-point, VASP differed from our DFT code by a mean 0.7% in both 173 reaction energies (0.01 eV) and 100 removal energies (0.03 eV). Lower structures can still have been missed. A rebuilt layer's shift of levels depends on the structure that its search ended in, which all the methods share. In 76 such layers a second search moved it by a mean 22% (0.24 eV) in r²SCAN+rVV10, and by up to 2 eV, with a change of sign. It moved 78 plain overlayers' shifts by a mean 4%, and seven of those by 0.05 to 0.5 eV.", "doubts": ["Some of these results are doubtful; see the notes after them."], "lowest_structure_in_r²SCAN+rVV10": "Back bonds broken in the cell: 125. Added atoms that lie beneath a neighbour: 16. Atoms other than H, N, O, S and halogens that lie over 1.2 Å from the starting places that they best match: 34 Ag (up to 4.5 Å; 32 lifted by over 1.5 Å, and at most 4.2). With so many moved, another matching of the atoms could give far fewer broken and new bonds. New bonds among the surface's own atoms: 13 Ag–Ag.", "reaction_energies_eV (negative is downhill)": [{"reaction": "1/2 S₂(g) → S(surface)", "mean_from_the_starting_surface": {"r²SCAN+rVV10": -1.12, "RPBE": -0.61, "rev-vdW-DF2": -0.97}, "methods_on_its_sign": "they agree", "mean_from_16_to_24_in_the_cell": {"r²SCAN+rVV10": -0.89, "RPBE": -0.44, "rev-vdW-DF2": -0.76}}, {"reaction": "S(g) → S(surface)", "mean_from_the_starting_surface": {"r²SCAN+rVV10": -3.54, "RPBE": -2.96, "rev-vdW-DF2": -3.44}, "methods_on_its_sign": "they agree"}, {"reaction": "H₂S(g) → S(surface) + H₂(g)", "mean_from_the_starting_surface": {"r²SCAN+rVV10": -0.3, "RPBE": 0.15, "rev-vdW-DF2": -0.21}, "methods_on_its_sign": "they disagree, though the two with dispersion agree"}], "taking_off_an_atom": {"about": "The energy to take one atom of the surface into the gas, alone or with ligands from within 5 Å. PET-MAD-S ranked up to 12 unlike atoms that have enough within that reach, mostly with only their own and the nearest others, and DFT relaxed what the easiest of those left behind. That had no further search, so each value is an upper bound on its reaction's energy in this cell. A lone atom was taken from a modified site. Bonds and moves are net changes, since a like atom can drop into the hole. Only these products were tried.", "from_this_surface": [{"leaves_as": "Ag(g)", "its_unpaired_electrons_in_r²SCAN+rVV10": 1, "energy_eV": {"r²SCAN+rVV10": 3.55, "RPBE": 2.09, "rev-vdW-DF2": 2.96}, "methods_on_the_sign": "they agree", "bonds_cut": {"Ag–S": 2, "Ag–Ag": 5}, "net_bonds_gained_by_the_rest": {"Ag–Ag": 1, "Ag–S": -1}, "atoms_tried": 12, "largest_move_of_the_rest_Å": 1.5}], "from_the_starting_surface": [{"leaves_as": "Ag(g)", "its_unpaired_electrons_in_r²SCAN+rVV10": 1, "energy_eV": {"r²SCAN+rVV10": 3.69, "RPBE": 2.36, "rev-vdW-DF2": 3.23}, "methods_on_the_sign": "they agree", "bonds_cut": {"Ag–Ag": 8}, "atoms_tried": 1, "largest_move_of_the_rest_Å": 0.04}]}, "the_modified_layer": {"about": "All in r²SCAN+rVV10, as means over each group. For the surface's own atoms, two numbers are the values before and after the modification. Bonds are judged by distance. A back bond joins two of the starting surface's atoms, other than H and terminal groups, and counts as broken once it's 25% longer or another atom has gone into it. ICOHP (more negative for a stronger covalent bond, and not a bond energy) and the bond order ICOBI come from our DFT code's own, still provisional projection, and compare only between bonds of the same elements. Bader's charges are left out where their basins are in doubt. Löwdin's depend on the projection, and show only trends.", "added_atoms": [{"atoms": "10 S, bonded to 5 Ag, with at least one of those over 0.6 Å above it", "height_over_those_Å": -0.03, "Bader_charge_e": -0.69, "Löwdin_charge_e": -0.79, "S–Ag": {"length_Å": 2.581, "range_Å": [2.43, 2.88], "ICOHP_eV": -1.37, "ICOBI": 0.24}}, {"atoms": "4 S, bonded to 5 Ag", "height_over_those_Å": 0.91, "Bader_charge_e": -0.66, "Löwdin_charge_e": -0.74, "S–Ag": {"length_Å": 2.513, "range_Å": [2.35, 2.7], "ICOHP_eV": -1.61, "ICOBI": 0.29}}, {"atoms": "4 S, bonded to 4 Ag, with at least one of those over 0.6 Å above it", "height_over_those_Å": -0.27, "Bader_charge_e": -0.69, "Löwdin_charge_e": -0.79, "S–Ag": {"length_Å": 2.562, "range_Å": [2.41, 2.85], "ICOHP_eV": -1.51, "ICOBI": 0.27}}, {"atoms": "4 S, bonded to 4 Ag", "height_over_those_Å": 0.69, "Bader_charge_e": -0.67, "Löwdin_charge_e": -0.75, "S–Ag": {"length_Å": 2.451, "range_Å": [2.36, 2.52], "ICOHP_eV": -1.91, "ICOBI": 0.34}}, {"atoms": "2 S, bonded to 6 Ag, with at least one of those over 0.6 Å above it", "height_over_those_Å": 0.36, "Bader_charge_e": -0.72, "Löwdin_charge_e": -0.83, "S–Ag": {"length_Å": 2.647, "range_Å": [2.59, 2.79], "ICOHP_eV": -1.12, "ICOBI": 0.19}}], "lowest_and_highest_added_atom_over_the_starting_top_Å": [-3.95, 4.45], "mean_distance_to_the_nearest_like_added_atom_Å": {"S": 3.66}, "the_surface's_atoms": [{"atoms": "2 Ag, bonded to 1 S of the added atoms", "rise_Å": 0.0, "Bader_charge_e": [0.02, 0.14], "change_of_Löwdin_charge_e": 0.12, "back_bonds_an_atom": {"before": 12.0, "kept": 10.0, "broken": 2.0}, "kept_back_bonds": {"to": "Ag", "length_Å": [2.883, 2.886], "ICOHP_eV": [-0.58, -0.57], "ICOBI": [0.083, 0.09]}}, {"atoms": "12 Ag, bonded to 2 S of the added atoms", "rise_Å": 0.03, "Bader_charge_e": [0.01, 0.26], "change_of_Löwdin_charge_e": 0.27, "back_bonds_an_atom": {"before": 12.0, "kept": 7.7, "broken": 4.3}, "kept_back_bonds": {"to": "Ag", "length_Å": [2.884, 2.967], "ICOHP_eV": [-0.61, -0.47], "ICOBI": [0.085, 0.07]}}, {"atoms": "24 lifted Ag, bonded to 2 S of the added atoms", "rise_Å": 2.87, "Bader_charge_e": [0.0, 0.33], "change_of_Löwdin_charge_e": 0.36, "back_bonds_an_atom": {"before": 10.0, "kept": 5.2, "broken": 4.8, "new": {"Ag": 0.8}}, "kept_back_bonds": {"to": "Ag", "length_Å": [2.874, 3.053], "ICOHP_eV": [-0.63, -0.37], "ICOBI": [0.095, 0.054]}}, {"atoms": "2 Ag, bonded to 3 S of the added atoms", "rise_Å": 0.14, "Bader_charge_e": [0.0, 0.28], "change_of_Löwdin_charge_e": 0.28, "back_bonds_an_atom": {"before": 12.0, "kept": 8.0, "broken": 4.0}, "kept_back_bonds": {"to": "Ag", "length_Å": [2.883, 2.994], "ICOHP_eV": [-0.61, -0.44], "ICOBI": [0.084, 0.064]}}, {"atoms": "6 lifted Ag, bonded to 3 S of the added atoms", "rise_Å": 3.68, "Bader_charge_e": [-0.01, 0.37], "change_of_Löwdin_charge_e": 0.42, "back_bonds_an_atom": {"before": 9.3, "kept": 4.5, "broken": 4.8, "new": {"Ag": 0.3}}, "kept_back_bonds": {"to": "Ag", "length_Å": [2.874, 3.033], "ICOHP_eV": [-0.66, -0.38], "ICOBI": [0.102, 0.056]}}, {"atoms": "2 Ag, bonded to 4 S of the added atoms", "rise_Å": 1.2, "Bader_charge_e": [0.02, 0.44], "change_of_Löwdin_charge_e": 0.42, "back_bonds_an_atom": {"before": 12.0, "kept": 5.0, "broken": 7.0, "new": {"Ag": 1.0}}, "kept_back_bonds": {"to": "Ag", "length_Å": [2.879, 3.154], "ICOHP_eV": [-0.6, -0.28], "ICOBI": [0.084, 0.041]}}, {"atoms": "2 lifted Ag, bonded to 4 S of the added atoms", "rise_Å": 1.94, "Bader_charge_e": [0.02, 0.41], "change_of_Löwdin_charge_e": 0.42, "back_bonds_an_atom": {"before": 12.0, "kept": 4.0, "broken": 8.0, "new": {"Ag": 1.0}}, "kept_back_bonds": {"to": "Ag", "length_Å": [2.876, 3.219], "ICOHP_eV": [-0.6, -0.28], "ICOBI": [0.082, 0.039]}}], "broken_back_bonds_in_the_cell": 125}, "levels_eV": {"work_function_before_and_after": {"r²SCAN+rVV10": [4.28, 5.25], "RPBE": [4.05, 4.92], "rev-vdW-DF2": [4.53, 5.29]}, "its_change": {"r²SCAN+rVV10": 0.98, "RPBE": 0.87, "rev-vdW-DF2": 0.76}}, "other_structures": {"others_that_r²SCAN+rVV10_relaxed_to_within_0.01_to_0.2_eV_a_cell": 5}, "structure": {"about": "Relaxed in r²SCAN+rVV10, in Cartesian Å, and without its 16 deepest atoms.", "cell": [[11.53, 0.0, 0.0], [0.0, 11.53, 0.0], [0.0, 0.0, 28.0]], "added": ["S 10.17 6.95 14.57", "S 4.39 1.17 14.56", "S 1.39 4.74 14.37", "S 7.16 10.51 14.36", "S 8.22 3.44 13.80", "S 2.47 9.21 13.80", "S 5.51 5.60 13.64", "S 11.25 11.35 13.63", "S 0.59 7.57 10.54", "S 6.34 1.84 10.54", "S 5.37 8.55 10.49", "S 11.12 2.74 10.47", "S 3.86 4.95 10.19", "S 9.61 10.68 10.18", "S 8.64 6.10 9.90", "S 2.85 0.36 9.89", "S 2.91 8.67 7.67", "S 8.67 2.90 7.67", "S 5.84 5.84 7.58", "S 0.08 0.07 7.58", "S 1.28 4.39 6.22", "S 7.03 10.16 6.21", "S 10.08 7.38 6.19", "S 4.32 1.62 6.18"], "others": ["Ag 3.19 3.18 14.29", "Ag 8.99 8.96 14.27", "Ag 7.79 6.25 14.18", "Ag 10.50 4.29 14.16", "Ag 2.00 0.48 14.15", "Ag 4.75 10.05 14.15", "Ag 1.09 7.18 13.78", "Ag 6.84 1.42 13.77", "Ag 9.72 1.61 13.50", "Ag 3.97 7.39 13.50", "Ag 6.64 8.57 12.69", "Ag 0.85 2.84 12.67", "Ag 5.45 3.52 12.23", "Ag 11.24 9.28 12.21", "Ag 2.52 5.15 12.21", "Ag 8.27 10.91 12.19", "Ag 9.71 6.80 12.12", "Ag 3.92 1.06 12.11", "Ag 8.94 4.07 11.50", "Ag 3.14 9.88 11.50", "Ag 6.68 6.04 11.46", "Ag 0.87 0.30 11.44", "Ag 0.04 5.16 10.36", "Ag 5.77 10.97 10.34", "Ag 8.39 8.54 10.14", "Ag 2.65 2.81 10.13", "Ag 3.10 7.43 10.07", "Ag 8.84 1.63 10.05", "Ag 1.02 9.90 9.33", "Ag 6.80 4.14 9.32", "Ag 10.87 7.53 8.46", "Ag 5.10 1.80 8.45", "Ag 2.39 5.09 8.27", "Ag 8.14 10.82 8.27", "Ag 0.25 3.08 8.14", "Ag 6.00 8.83 8.13", "Ag 1.39 7.14 6.22", "Ag 7.16 1.37 6.22", "Ag 4.31 4.27 6.17", "Ag 10.07 10.03 6.17", "Ag 1.63 1.46 6.15", "Ag 7.40 7.23 6.15", "Ag 4.33 10.22 6.15", "Ag 10.10 4.45 6.15", "Ag 4.30 7.20 6.05", "Ag 10.07 1.44 6.05", "Ag 7.22 4.31 6.04", "Ag 1.46 10.08 6.04", "Ag 2.88 2.88 4.04", "Ag 2.88 5.77 4.04", "Ag 2.88 8.65 4.04", "Ag 2.88 0.00 4.04", "Ag 5.77 2.88 4.04", "Ag 5.77 5.77 4.04", "Ag 5.77 8.65 4.04", "Ag 5.77 0.00 4.04", "Ag 8.65 2.88 4.04", "Ag 8.65 5.77 4.04", "Ag 8.65 8.65 4.04", "Ag 8.65 0.00 4.04", "Ag 0.00 2.88 4.04", "Ag 0.00 5.77 4.04", "Ag 0.00 8.65 4.04", "Ag 0.00 0.00 4.04"]}, "notes_on_the_results": {"doubts": ["An added atom is bonded to a held one, so the slab is thin for this layer."]}, "run_times": ["r²SCAN+rVV10 relaxation of the starting surface in our DFT code, with other functionals' single points (80 atoms): 1,541 s on 16 vCPUs (AMD EPYC).", "r²SCAN+rVV10 relaxations of a gas in our DFT code, with other functionals' single points, 5 runs (1 to 3 atoms): 29 to 671 s each on 8 vCPUs (AMD EPYC).", "relaxations with the treatment undone, on the learned potential PET-MAD-S (1.6): 25 s on 32 vCPUs (Intel Xeon 6975P-C).", "r²SCAN+rVV10 relaxations of the surfaces that products leave behind, in our DFT code, with other functionals' single points, 2 runs (79 to 103 atoms): 731 to 2,996 s each on 32 vCPUs (AMD EPYC, Intel Xeon 6975P-C).", "basin hopping on the learned potentials PET-MAD-XS and PET-MAD-S (1.6), 2 runs (104 atoms): 2,203 to 2,419 s each on 16 vCPUs (AMD EPYC).", "random changes to structures, with no calculation, 2 runs: 5 to 7 s each on 4 vCPUs (AMD EPYC).", "relaxations with a learned potential, and not DFT, 4 runs (104 atoms): 2 to 62 s each on one shared H100.", "r²SCAN+rVV10 relaxations of a coverage's candidates in our DFT code, with other functionals' single points (104 atoms): 8,546 s on 32 vCPUs (Intel Xeon 6975P-C)."]}